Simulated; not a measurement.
{"formula": "LaYO3", "space_group": "Pnma", "property": "core-level binding energy in X-ray photoemission", "of": {"line": "La 3d5/2"}, "method": {"name": "HSE06 without the valence electrons' spin–orbit coupling, with a core electron taken out of one atom in a supercell of 40 atoms, and the valence electrons relaxed (ΔSCF)", "program": "dft", "known_error": "In our tests without moments, this calculation in HSE06 put 15 measured lines of elements past Ti too low by 0.4 to 2.8 eV, so only differences between one element's crystals should be set against measurements."}, "notes": ["The hole leaves the supercell charged. The DFT code adds 0.57 eV for its periodic images, with the electrons' permittivity of 4.1 to 4.4 that it gives in r²SCAN.", "Counted from the valence band's top, an energy tells as much of that top as of the atom's charge, and a spectrum that is counted from the Fermi level would lie higher.", "A real line of La is often split, since a hole can change the filling of the f shell or couple to it, and this gives only one energy for it.", "The energies are the calculation's own, with no measured line to set their scale. In the supercell, the DFT code's search for a lower state of the electrons was off. Satellites, vibrations and surfaces are left out.", "The remaining notes are on the crystal's structure and ground state.", "The gap in r²SCAN is typically 20 to 30% too narrow, by our tests."], "structure": {"cell": {"a": 6.089, "b": 8.526, "c": 5.885}, "sites": [["La", "4c", 0.0489, 0.25, 0.4844], ["Y", "4a", 0, 0, 0], ["O", "4c", 0.4405, 0.25, 0.6296], ["O", "8d", 0.1938, 0.569, 0.692]], "relaxed_in": "r²SCAN", "starting_structure": "a calculated one from the Materials Project"}, "values": {"binding_energy_from_the_valence_band_top_eV": 827.01, "counted_from": "the valence band's top"}, "ground_state": {"method": "r²SCAN", "program": "dft", "energy_above_hull_meV_per_atom": 16, "magnetic_order": "none"}, "notes_on_the_results": {"notes": ["The same calculation in plain r²SCAN gives 829.31 eV. Part of that difference is the core's own, and alike in all of the element's crystals.", "The energies include +0.06 eV, by which a finer search of the k-points moves their zero in the ground state's own functional."]}, "run_times": {"this_property": ["HSE06 single point (20 atoms, 16 k-points): 44 s on 16 vCPUs (AMD EPYC).", "r²SCAN DFPT permittivity and Born charges with their ground state (20 atoms, 36 k-points, 144-point k-mesh for the field's response in a reduced basis): 5.5 min on 4 vCPUs (Intel Xeon 6975P-C).", "pydefect, image-charge correction: 2 s on 4 vCPUs (AMD EPYC).", "HSE06 ΔSCF core-level binding energy from a ground state and a spin-polarised core-hole run (40 atoms, 8 k-points): 13 min on 16 vCPUs (AMD EPYC).", "r²SCAN single point (20 atoms, 16 k-points): 9 s on 4 vCPUs (AMD EPYC).", "r²SCAN ΔSCF core-level binding energy from a ground state and a spin-polarised core-hole run (40 atoms, 8 k-points): 21 s on 16 vCPUs (AMD EPYC).", "Together these used 4.2 vCPU-hours."]}}